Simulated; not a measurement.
{"formula": "ScAm2TaO7", "space_group": "Imma", "property": "Bader charges", "method": {"name": "r²SCAN, with Bader's analysis of the density", "program": "our DFT code", "known_error": "In our tests on over 100 crystals, our DFT code's and VASP's mean charges of an element differed by 0.01 e in the median, and by about 0.3 e at most, in perchlorates, where our DFT code's match a calculation with all the electrons."}, "notes": ["Sites are numbered by element in the order of the structure's list, and are given only where an element's atoms differ by 0.05 e or more.", "A Bader charge is not an oxidation state: in a salt it's usually smaller, and in an alloy it also counts how the atoms share the space.", "Our own script averages the atoms' charges, and gives any maximum of the density on a bond between two like atoms of a non-metal or metalloid to those atoms.", "The values leave out spin–orbit coupling.", "The remaining notes are on the crystal's structure and ground state.", "Nearly all the compounds of Am from which the hull is built are copies of like elements' compounds, so a missing competing phase is likelier than usual.", "A partly filled 5f shell has several states in r²SCAN, and a calculation can end in one that is up to 0.1 eV per atom above the lowest, with another gap and another ranking of the magnetic orders. In our tests against measurement, r²SCAN bound trivalent americium too weakly, by about 0.8 eV for each Am atom, and tetravalent by 0.4. So it can make americium divalent where it really isn't.", "The ground state's moments on americium are the spins alone, without the orbital moments that spin–orbit coupling brings. In trivalent americium, the usual kind, the orbital moment cancels the spin, so americium may really have no moment.", "r²SCAN puts the filled 5f levels of americium too high and the empty ones too low, so the real gap may be much wider than r²SCAN's, as it was by 1.5 to 2 eV in our tests of three dioxides.", "The ground state's two gaps alone don't show whether spin–orbit coupling has inverted the bands.", "r²SCAN can choose the wrong magnetic order, or give one to a crystal that really has none."], "values": {"mean_charges_e": {"Sc": 2.13, "Am": 2.09, "Ta": 3.04, "O": -1.34}, "charges_of_unlike_sites_e": {"O1": -1.36, "O2": -1.33, "O3": -1.31, "O4": -1.34}, "mean_basin_volumes_Å3": {"Sc": 8.5, "Am": 17.4, "Ta": 9.0, "O": 13.3}}, "structure": {"cell": {"a": 7.368, "b": 7.509, "c": 10.513}, "sites": [["Sc", "4c", 0.25, 0.25, 0.25], ["Am", "4a", 0, 0, 0], ["Am", "4d", 0.25, 0.25, 0.75], ["Ta", "4b", 0, 0, 0.5], ["O", "4e", 0, 0.25, 0.1521], ["O", "4e", 0, 0.25, 0.5648], ["O", "4e", 0, 0.25, 0.8712], ["O", "16j", 0.1976, 0.0351, 0.3753]], "relaxed_in": "r²SCAN", "starting_structure": "a guess, made by putting other elements into another crystal's structure, with its cell estimated from like compounds, by learned potentials and a fit to DFT's volumes"}, "ground_state": {"method": "r²SCAN", "program": "our DFT code", "energy_above_hull_meV_per_atom": 0, "magnetic_order": "ferromagnetic"}, "run_times": {"this_property": ["Our DFT code, r²SCAN single point with Bader charges (22 atoms, 128 k-points, spin-polarised): 42 s on 16 vCPUs (Intel Xeon)."]}}